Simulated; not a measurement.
{"formula": "CaRhSbO6", "space_group": "P-31c", "property": "Mössbauer parameters", "of": {"nucleus": "121Sb"}, "method": {"name": "r²SCAN", "program": "dft", "known_error": "In our tests its isomer shifts missed 16 measured ones by 0.5 mm/s on average, and its quadrupole couplings missed 83 measured ones of various elements, three of them Sb's, by 10% in the median."}, "notes": ["The parameters are for atoms at rest. Velocities are for the γ ray of 37.13 keV. The coupling is eQVzz, for the ground level's tabulated quadrupole moment Q of −543 mb (Stone, IAEA, INDC(NDS)-0833, 2021).", "The hyperfine field rests on the calculated magnetic order, leaves out its orbital and dipolar parts, and isn't given as a value. At Sb in Pd₂MnSb it was 15% too large (Phys. Rev. C 13, OSTI 7362589).", "The isomer shift is against InSb, from the density at the nucleus by a straight line that is fitted to the measured shifts of 16 sites. In our tests that line put InSb itself at +0.47 mm/s, and not at zero. How well it ranks similar crystals hasn't been tested.", "Spin–orbit coupling is left out, which can move the gradients at and beside Sb. In our tests it moved some heavy elements' by next to nothing, and Bi's in Bi₂Se₃ by over half.", "The gradients are those of the magnetic state, whose order, uneven filling of the orbitals or slight distortion can give a site a gradient or an asymmetry that the structure's symmetry forbids.", "The remaining notes are on the crystal's structure and ground state.", "Without a U, r²SCAN can turn an insulating oxide or halide with moments into a metal.", "The magnetic orders were compared without spin–orbit coupling, which is strong on Rh, and can change which is lowest.", "r²SCAN can give a metal moments that are too large, or that the real one lacks, and can choose the wrong order."], "caution": "The crystal's structure or ground state is in some doubt; see the notes after the results.", "values": {"sites": {"Sb": {"isomer_shift_mm_per_s": 7.01, "quadrupole_coupling_mm_per_s": -2.9, "Vzz_1e21_V_per_m2": 6.62, "asymmetry": 0.51, "Vzz_axis": "at 70° to its shortest bond (to O)", "contact_hyperfine_field_T": null}}}, "structure": {"cell": {"a": 5.205, "c": 10.005}, "sites": [["Ca", "2b", 0, 0, 0], ["Rh", "2c", "1/3", "2/3", 0.25], ["Sb", "2d", "2/3", "1/3", 0.25], ["O", "12i", 0.0052, 0.3676, 0.1429]], "relaxed_in": "r²SCAN", "starting_structure": "a calculated one from the Alexandria database"}, "ground_state": {"method": "r²SCAN", "program": "dft", "energy_above_hull_meV_per_atom": 102, "magnetic_order": "ferromagnetic", "kind_of_order_is_decided_in_this_method": false}, "notes_on_the_results": {"notes": ["At Sb the calculation gives a contact hyperfine field of −9.9 T, counted as positive along the crystal's net spin moment.", "By Löwdin's projections, Sb's valence shell holds 1.03 s and 1.75 p electrons, of which the p orbital along the axis of Vzz holds 0.56 electrons, and the two across it 0.59 each on average. These counts move charge from anions to cations, so they compare only between sites with like neighbours, and to about 0.03 electron. In our tests an imbalance of under 0.2 electron followed the gradient poorly. In a few test crystals an s electron was worth about −19 mm/s of shift, and a p electron +1.", "The remaining notes are on the crystal's structure and ground state.", "The magnetic order is undecided, since the lowest states are too close to rank with confidence.", "A distortion to a lower symmetry strains the crystal by up to 0.5% and shifts atoms by up to 0.02 Å, which is averaged out in the structure that is given."]}, "run_times": {"this_property": ["r²SCAN single point with electric field gradients, 2 runs (18 atoms, spin-polarised): 52 s (432 k-points) and 1.9 min (768 k-points) on 16 vCPUs (AMD EPYC).", "r²SCAN single point (18 atoms, 432 k-points, spin-polarised): 62 s on 16 vCPUs (AMD EPYC).", "Together these used 61 vCPU-minutes."]}}